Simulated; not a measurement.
{"formula": "Ca2Ag", "space_group": "P-62m", "property": "orbital make-up of the electronic states", "method": {"name": "r²SCAN, with Löwdin's projections of the states", "program": "our DFT code", "known_error": "In our tests on 61 crystals, our DFT code and VASP agreed within 0.05 eV on a centre and 1 point on a share nine times in ten, but another choice of orbitals often changes a share by 10 to 60% of itself, and typically moves a centre by 0.1 eV, or by 0.3 for an early metal's d and 0.7 for a metal's p."}, "notes": ["Our DFT code projects the states on free atoms' orbitals, made orthogonal by Löwdin's method, and our own script averages over energy, so counts and shares are approximate.", "A shell's centre is the mean energy of the middle 80% of its filled states, over all its element's atoms, and its marks are the means around their 10% and 90% points. Its count includes its share of the bonds, so a formally empty shell has one too.", "Energies are from the Fermi level, and states are counted down to −12 eV. A shell may have gaps between its marks, so its centre is a mean and needn't be a level. Weight in a distant band can pull a mark far out, and the centre too.", "Densities of states are of both spins, and are converged to about 5%, except beside narrow peaks and in dips. Those at the Fermi level are averaged over about 0.1 eV, so beside a steep edge they take in its tail.", "The empty d shell of Ca is projected on for the shares, and not for the counts.", "The d shell of Ca is wide enough to take in part of the neighbours' states, so its weight at the Fermi level can be too high."], "caution": "Some of these results are doubtful; see the notes after them.", "values": {"filled_shells": {"Ag 4d": {"electrons_per_atom": 9.9, "centre_eV": -5.01, "lower_mark_eV": -5.2, "upper_mark_eV": -4.9}}, "states_at_the_fermi_level_per_eV_per_atom": 0.74, "mean_states_per_eV_per_atom_in_ranges_from_the_fermi_level": {"−1.5 to 0 eV": 0.49, "−0.3 to 0 eV": 0.62, "0 to 0.3 eV": 0.79, "0 to 1.5 eV": 1.09}, "shares_at_the_fermi_level_percent": {"Ca 3d": 56, "Ag 4d": 1, "the rest": 43}, "states_at_the_fermi_level_per_eV_per_atom_of_its_element": {"Ca 3d": 0.62, "Ag 4d": 0.027}}, "structure": {"cell": {"a": 8.236, "c": 4.684}, "sites": [["Ca", "3f", 0.4075, 0, 0], ["Ca", "3g", 0.7423, 0, 0.5], ["Ag", "1a", 0, 0, 0], ["Ag", "2d", "1/3", "2/3", 0.5]], "relaxed_in": "r²SCAN", "starting_structure": "a calculated one from the Alexandria database"}, "ground_state": {"method": "r²SCAN", "program": "our DFT code", "energy_above_hull_meV_per_atom": 22, "magnetic_order": "none"}, "notes_on_the_results": {"notes": ["Within 1.5 eV of the Fermi level the density of states, per eV and atom and averaged over about 0.1 eV, is highest (1.73) at +1.30 eV. Within 1.5 eV of the Fermi level it is lowest (0.35) at −0.90 eV.", "The rest of the states lies in shells that aren't named, such as most elements' outer s, or in no orbital, as between the atoms. At the Fermi level it is so large that the named shells are a poor description. Most metals' empty p shells aren't projected on, so their neighbours' counts and shares take in part of that weight.", "The remaining notes are on the crystal's structure and ground state.", "Another structure of this formula, one from Alexandria in space group Pnma, lies 12 meV per atom below the crystal."]}, "run_times": {"this_property": ["Our DFT code, r²SCAN single point with density of states, 2 runs (9 atoms, 200 k-points, 1,134-point k-mesh for the density of states): 32 to 38 s each on 16 vCPUs (Intel Xeon).", "Of these, the runs added for the analysis of the shells (methods run: r²SCAN) used 10 vCPU-minutes.", "Of these, the runs added for the analysis of the Fermi level (methods run: r²SCAN) used 8.5 vCPU-minutes.", "A calculation may also rest on runs that weren't added for it."]}}